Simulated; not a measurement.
{"material": "amorphous Ge₁₈Te₆₆Se₁₆", "nominal_atomic_percent": {"Ge": 18.0, "Se": 16.0, "Te": 66.0}, "how_its_cells_were_made": "A learned potential (a NEP) cooled 6 melts of about 100 atoms (starting temperature 1200 K) at 0.7 K/ps, under 0.3 GPa, and another, PET-MAD, annealed them. VASP, in r²SCAN+rVV10 without spin, then relaxed each glass's atoms and volume at 0 K. The melts were cooled under a load, which was chosen to bring six trial glasses near their measured densities. So fast a quench leaves more disorder than a real glass has, and the composition may really crystallise or unmix.", "cells": 6, "density": {"method": "The volume that VASP's r²SCAN+rVV10 gave after the learned potential's quench.", "known_error": "It was about 4% under the measured density in 32 chalcogenide glasses and films.", "g_per_cm3": 5.21}, "thermal_conductivity": {"method": "Calculated by the harmonic theory of Allen and Feldman, in r²SCAN+rVV10 without spin, by our plane-wave PAW DFT code. That relaxed each cell's atoms again at its volume, to 0.003 eV/Å, and found its force constants by perturbation theory, at 300 eV and Γ. They were interpolated to 4×4×4 wavevectors, with the long-ranged forces of the Born charges. Those forces are left out in cells 1, 2, 3, 4 and 5, and the levels there are smeared by 0.05 eV. A mode's diffusivity sums its couplings to the others by the heat flux, and we gave that sum's delta function a Gaussian's standard deviation of 0.28 to 0.29 meV, which is four spacings of the lower half of the modes. The modes have Bose–Einstein statistics, and the structure is frozen at every temperature. Anharmonicity, the long free paths of sound waves, any electrons' heat and a film's interfaces are left out.", "known_error": "It usually reads low, and it failed its check on changes. For about 35 chalcogenide glasses and films at room temperature, it gave a median of about 0.75 of the measured value, and 0.6 to 1.15 for eight in ten. Most bulk selenides read about 0.7, as did Ge₂Sb₂Te₅, the best-measured film, while one laboratory's films and two Te-rich glasses mostly read high. It followed the changes among bulk Ge–Ga–Se glasses, but among like tellurides it did worse than assuming none. Other temperatures are unchecked, and many such glasses soften or crystallise below 600 K.", "numerical_tests": "In tests on about ten chalcogenide cells, another k-point moved the value at 300 K by up to 4%, and the recommended 500 eV by about 1% at most. Leaving out the Born charges' forces lowered it by 2 to 6%. VASP's force constants, with our own sum, gave 7% more in one cell. Twice the atoms moved GeSe₂'s by −1 ± 3%.", "cautions": ["Some of these results are doubtful; see the notes after them."], "at_300_k_w_per_m_k": 0.123, "its_standard_error_over_the_cells": 0.003, "by_cell_at_300_k_w_per_m_k": {"1": 0.116, "2": 0.122, "3": 0.117, "4": 0.135, "5": 0.123, "6": 0.125}, "thermal_diffusivity_at_300_k_mm2_per_s": 0.107, "by_temperature_w_per_m_k": {"100 K": 0.117, "150 K": 0.12, "200 K": 0.122, "250 K": 0.123, "300 K": 0.123, "400 K": 0.123, "500 K": 0.124, "600 K": 0.124}, "notes_on_the_results": {"cautions": ["In cell 2, some interpolated modes away from Γ are imaginary, and are left out.", "Cell 2: Its response to a field was very uneven, or off by over 10% by the program's estimate, so it was run again without the field.", "Cell 3: Its response to a field was very uneven, or off by over 10% by the program's estimate, so it was run again without the field."]}}, "minimum_thermal_conductivity": {"method": "Cahill and Pohl's formula, for comparison, with the speeds of sound from Voigt's averages of VASP's r²SCAN+rVV10 elastic constants. For those a learned potential proposed how the ions follow a strain.", "known_error": "It reads high. For about 35 chalcogenides, the value at 300 K was a median 1.3 times the measured one, and 1.1 to 2.1 for eight in ten. Such cells' Young's moduli average about 14% under the measured ones, so the speeds are probably a little low.", "longitudinal_and_transverse_speeds_km_per_s": [2.1, 1.12], "at_300_k_w_per_m_k": 0.22, "at_high_temperature_w_per_m_k": 0.23}, "thermodynamics": {"method": "Our harmonic sums over the same r²SCAN+rVV10 modes of our DFT code, at constant volume.", "known_error": "They weren't checked against measurements. They leave out anharmonicity, expansion, the glass transition and the configurational entropy.", "heat_capacity_j_per_g_k": {"100 K": 0.179, "150 K": 0.202, "200 K": 0.212, "250 K": 0.217, "300 K": 0.22, "400 K": 0.223, "500 K": 0.224, "600 K": 0.225}, "vibrational_entropy_at_300_k_j_per_k_and_mole_of_atoms": 47.7, "zero_point_energy_mev_per_atom": 20.4}, "vibrations": {"method": "Our sums over the same harmonic r²SCAN+rVV10 modes and Allen–Feldman diffusivities of our DFT code, with the cells pooled. A participation ratio is 1 where all atoms share a mode's energy equally.", "known_error": "They weren't checked against measurements. In four cells of various glasses, VASP's wavenumbers agreed within about 5 cm⁻¹ (root mean square). So small a cell describes the lowest band poorly, and overstates a localised mode's participation ratio.", "columns": ["per cent of the modes", "their mean diffusivity in mm²/s", "per cent of the conductivity at 300 K", "their mean participation ratio at Γ", "per cent of the infrared intensity at Γ, by the Born charges of cell 6"], "by_wavenumber_per_cm": {"0 to 20": [3.9, 0.415, 15.3, 0.38, 1.2], "20 to 40": [12.2, 0.247, 28.9, 0.44, 4.8], "40 to 60": [15.2, 0.17, 24.7, 0.45, 8.4], "60 to 80": [14.8, 0.122, 17.2, 0.43, 11.0], "80 to 100": [11.0, 0.073, 7.6, 0.33, 9.9], "100 to 120": [5.8, 0.037, 2.0, 0.18, 10.8], "120 to 140": [5.3, 0.028, 1.4, 0.13, 9.4], "140 to 160": [7.1, 0.02, 1.3, 0.14, 4.7], "160 to 180": [6.3, 0.013, 0.7, 0.09, 5.8], "180 to 200": [2.8, 0.004, 0.1, 0.05, 2.2], "200 to 220": [4.1, 0.006, 0.2, 0.05, 10.7], "220 to 240": [4.3, 0.007, 0.3, 0.06, 7.9], "240 to 260": [3.5, 0.006, 0.2, 0.06, 8.5], "260 to 280": [2.0, 0.002, 0.0, 0.05, 2.3], "280 to 300": [1.7, 0.003, 0.0, 0.05, 2.4], "300 to 320": [0.1, 0.0, 0.0, 0.02, 0.0]}}, "run_times": ["r²SCAN+rVV10 relaxation, perturbation theory and Allen–Feldman sums in our DFT code, 5 runs (100 atoms): 3,099 to 3,382 s each on 16 vCPUs (AMD EPYC).", "r²SCAN+rVV10 relaxation, perturbation theory with a field and Allen–Feldman sums in our DFT code, 3 runs (100 atoms): 3,410 to 3,765 s each on 16 vCPUs (AMD EPYC)."]}